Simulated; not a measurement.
{"property": "capture of carriers at a defect's level", "host": "hafnon, HfSiO₄", "formula": "HfSiO4", "space_group": "I4_1/amd", "defect": "P on a site of Si", "symbol": "P_Si", "level": "(0/-1)", "series": ["Capture at the levels of P_Si in hafnon, HfSiO₄", "Capture at the (0/-1) level of P_Si in hafnon, HfSiO₄, alone and with a neighbouring defect", "Capture at the (0/-1) level of defects on a site of Si in hafnon, HfSiO₄", "Capture at the (0/-1) level of P on a cation's site, in several hosts"], "method": "Every value is calculated by DFT, and not measured, in our plane-wave PAW DFT code. Each is under its method's name: the screened hybrid HSE06; DD-r²SCAN, which is r²SCAN with a share of 1/ε∞ = 0.269 of unscreened exact exchange; the middle-range hybrid HISS; or plain r²SCAN, whose gap is too narrow. The cell has 180 sites, on r²SCAN's lattice, with one mean-value k-point and smooth cutoffs centred on 510 eV (HSE06 and HISS) and 540 eV (DD-r²SCAN and r²SCAN). Each charge's start came from a search of many sites, shapes and spins in r²SCAN and HSE06, on an earlier build. HSE06 relaxed those starts. To find two states that a downhill path joins, one charge's structure is then given the other charge and relaxed. Each method relaxed both states at those spins, and followed each along the line through the minima, with closed shells kept unpolarised. Lower electronic states were searched for at both minima's structures, and not at the other points. The points take a looser SCF tolerance than the default, which moved a test's energy by under 0.2 meV. Where the carrier leaves its orbital on the defect, the difference of the two curves is extended as a straight line. Levels have Kumagai and Oba's correction (Phys. Rev. B 89, 195205), and count from that method's own band edges. The ions beyond the cell are added, as a second vibration that a point charge displaces, to the relaxation energies, Huang–Rhys factors, light, barriers and cross-sections. Cross-sections follow Alkauskas, Yan and Van de Walle (Phys. Rev. B 90, 075202), on each method's anharmonic curves. All take HSE06's electron–phonon coupling with the bands within 26 meV of the edge, uncorrected for the cell's charge, and a point charge's Sommerfeld factor at HSE06's harmonic mean mass. That analysis is by our own code. There is no spin–orbit coupling, dispersion term, vibrational entropy or narrowing of the gap by vibrations.", "lab_check": {"result": "This kind missed most of the marks that were set before it was compared with measurements. Only its levels passed. The figures are HSE06's, mostly for Si, Ge and GaN, and no gate oxide or silicon nitride was checked.", "levels": "Passed in HSE06 and DD-r²SCAN, and missed in the other two. 55 of 57 were found, and missed by 0.13 eV on average (10% of the gap), and by up to 0.67. DD-r²SCAN's missed by 0.13, HISS's by 0.18 and r²SCAN's by 0.28. Differences within a host missed by 0.14 eV, which is 90% of their mean size, though those over 0.2 eV had the right sign in 93% of pairs. The only three in oxides (Ga₂O₃ and ZnO) were all about 0.4 eV too shallow (34 to 71% of their depth). HSE06's gaps of GaN and AlN are 8% too narrow, and the other hybrids' 5 to 16% too wide. Oxides' gaps may be further off.", "relaxation_energies": "Missed. 20 were too large by 0.17 eV on average (53% of the measured mean), as an offset and not a factor, and the other hybrids' were larger still. In GaN about 0.07 eV of that comes from how the measured ones are defined. Changes within a host were good to 28%, and those over 0.1 eV had the right sign in 96% of pairs. Ten phonon energies were 37% too low, largely as they leave out the ions beyond the cell.", "light": "Missed. All 16 energies were too low, by 0.45 eV on average (17%; DD-r²SCAN's missed by 12% and HISS's by 11%) and by up to 1.3 in ZnO, though changes over 0.2 eV within a host all had the right sign. Ten widths in GaN were within 11% on average, but their order was unreliable.", "cross_sections": "Missed badly. 30 of 44 got a value. The 16 that release under three times their relaxation energy were off by a median factor of 10, and by up to 10⁵. The other 14 were off by a median factor of about 6,000, and by up to 10¹⁰ or more, nearly all too low, as were all 7 at attractive centres.", "barriers": "Missed. The cross-sections' own had a value for only 11, which missed by 0.02 eV on average, or as much as their size. Of the 16 classical barriers on the curves, 8 were under 0.1 eV, and the rest were 0.12 to 2.3 eV. So a high barrier or a small cross-section here doesn't show that the real capture is slow."}, "known_error": "A random sample, of 69 levels of 25 defects, was repeated in HSE06 in a cell about twice as large, at one k-point. In gaps over 2 eV the levels moved by 0.3% of the gap on average, the relaxation energies by 1.5% of their mean and the barriers by 5% of theirs. In narrower gaps those were 1.3%, 7% and 27%, the last mostly in a few cases. Cross-sections typically moved under twofold, but at worst by over 10⁵ (in Ge). By the later, fuller set of those repeats, about one in nine distances between the minima, and one in seven Huang–Rhys factors, moved by 10% or more. Searching 26 crossings in all coordinates changed their barriers by about 20% of their mean, and lowered 5 by over 0.1 eV. In a small cell, VASP's HSE06 repeated 172 sums of the two relaxation energies to 0.3% of their mean in the wider gaps, and to 0.5% in the narrower. In one more it ended in another electronic state, and was 55% higher. A barrier that rests on an extended curve is rough. Searching 61 defects again, with three times the random moves, found a lower state at 7 of their 183 stable charges (4%).", "definitions": "Q is the mass-weighted distance along the straight line from the higher charge's minimum (x = 0) to the lower's (x = 1). A charge's relaxation energy is its energy at the other's structure above its own minimum. Its phonon energy is from the cell's curvature along Q about that minimum, and its Huang–Rhys factor counts the phonons in its relaxation. A barrier on the curves is the least classical energy at which the two states meet, with the carrier at its band's edge. Tunnelling or a crossing off the line can make a real activation energy far lower, and a repulsive centre's field adds to it. Marcus's is (released − λ)²/4λ, for the mean relaxation energy λ, where the two are within twofold. A capture is inverted if it releases more than the final charge's relaxation energy. Light's energies are vertical ones, between the level and that band's edge. They're given where they lie in the gap and both charges keep the carrier on the defect, and don't show that it glows. A width is at half height, for a Gaussian. It takes one vibration along the line for all those in the cell, and so is narrower than they would give wherever soft and stiff ones both take part. A cross-section is for direct capture by many phonons alone, into one final structure, and is the coefficient over √(3kT/m), with the density-of-states mass. It leaves out capture through excited or hydrogen-like states, other vibrations, Auger capture and light, so a real one can be far larger. The carrier is taken to be in its band, though many oxides trap holes by themselves. A host's atom between the sites, with an empty site beside it, has sometimes just swung aside by about 1 Å, with its bonds whole. A small v is a vacancy.", "notes_with_values_in_HSE06_unless_they_name_another_method": ["Some of these results are doubtful; see the notes after them."], "band_gap_eV": {"HSE06": 7.24, "DD-r²SCAN": 8.59, "HISS": 8.21, "r²SCAN": 5.99}, "level_above_valence_band_eV": {"HSE06": 4.78, "DD-r²SCAN": 5.68, "HISS": 5.55, "r²SCAN": 4.03}, "distance_between_the_minima_u½Å": {"HSE06": 7.6, "DD-r²SCAN": 7.64, "HISS": 7.64, "r²SCAN": 7.53}, "longest_move_of_an_atom_Å": {"HSE06": 0.97, "DD-r²SCAN": 0.97, "HISS": 0.97, "r²SCAN": 0.97}, "part_of_each_relaxation_energy_from_ions_beyond_the_cell_eV": 0.31, "states": [{"charge": 0, "net_spin_μB": 1, "structure_in_HSE06": "One P lies on a 4-fold site of Si, with 4 O at 1.60 to 1.67 Å.", "relaxation_energy_eV": {"HSE06": 3.02, "DD-r²SCAN": 3.18, "HISS": 3.28, "r²SCAN": 2.88}, "phonon_energy_meV": {"HSE06": 66, "DD-r²SCAN": 67, "HISS": 68, "r²SCAN": 64}, "Huang_Rhys_factor": {"HSE06": 45.0, "DD-r²SCAN": 46.0, "HISS": 47.0, "r²SCAN": 44.0}}, {"charge": -1, "net_spin_μB": 0, "structure_in_HSE06": "One P lies between the sites, with 3 O at 1.56 to 1.58 Å and 1 Si at 2.31 Å. A 4-fold site of Si is empty, 1.10 Å from the P.", "relaxation_energy_eV": {"HSE06": 2.33, "DD-r²SCAN": 2.51, "HISS": 2.59, "r²SCAN": 2.08}, "phonon_energy_meV": {"HSE06": 50, "DD-r²SCAN": 51, "HISS": 51, "r²SCAN": 49}, "Huang_Rhys_factor": {"HSE06": 44.0, "DD-r²SCAN": 47.0, "HISS": 48.0, "r²SCAN": 39.0}}], "electron_capture": {"reaction": "P_Si(0) + e⁻ → P_Si(-1)", "centre": "neutral", "energy_released_eV": {"HSE06": 2.46, "DD-r²SCAN": 2.91, "HISS": 2.66, "r²SCAN": 1.97}, "barrier_on_the_curves_eV": {"HSE06": 0.01, "HISS": 0.0, "r²SCAN": 0.01}, "Marcus's_barrier_eV": {"HSE06": 0.0, "DD-r²SCAN": 0.0, "HISS": 0.01, "r²SCAN": 0.03}, "emitted_light_eV": {"HSE06": 0.13, "DD-r²SCAN": 0.4, "HISS": 0.07}, "absorbed_light_that_frees_the_carrier_eV": {"HSE06": 5.48, "DD-r²SCAN": 6.09, "HISS": 5.94, "r²SCAN": 4.85}, "doubts_on_the_cross_section": "A value over 7.0e-15 cm² passes what s-wave scattering allows at 300 K, so it only shows that the capture is very fast.", "direct_multiphonon_cross_section_at_300_K_cm²": {"HSE06": 5.6e-13, "DD-r²SCAN": 1.4e-13, "HISS": 2.2e-12, "r²SCAN": 2e-12}, "its_range_among_the_hybrids_in_decades": 1.2, "in_HSE06": {"coupling_eV_per_u½Å": 0.051, "coupling_taken_at": "P_Si(-1)", "Sommerfeld_factor_at_300_K": 1.0, "coefficient_at_300_K_cm³_per_s": 2.6e-06, "cross_section_cm²": {"150 K": 8e-13, "450 K": 4.6e-13}, "its_activation_energy_near_300_K_eV": -0.01}}, "hole_capture": {"reaction": "P_Si(-1) + h⁺ → P_Si(0)", "centre": "attractive", "energy_released_eV": {"HSE06": 4.78, "DD-r²SCAN": 5.68, "HISS": 5.55, "r²SCAN": 4.03}, "Marcus's_barrier_eV": {"HSE06": 0.41, "DD-r²SCAN": 0.71, "HISS": 0.58, "r²SCAN": 0.24}, "emitted_light_eV": {"HSE06": 1.76, "DD-r²SCAN": 2.5, "HISS": 2.27, "r²SCAN": 1.14}, "its_width_at_0_K_eV": {"HSE06": 0.55, "DD-r²SCAN": 0.57, "HISS": 0.58, "r²SCAN": 0.52}, "absorbed_light_that_frees_the_carrier_eV": {"HSE06": 7.11, "DD-r²SCAN": 8.19, "HISS": 8.14}, "doubts_on_the_cross_section": "With the coupling at P_Si(-1) instead, HSE06 gives 2e-23 cm². An attractive centre often captures much faster through its hydrogen-like states.", "direct_multiphonon_cross_section_at_300_K_cm²": {"HSE06": 1.9e-20, "DD-r²SCAN": "under 1e-24", "HISS": 1.4e-23, "r²SCAN": 8.6e-17}, "in_HSE06": {"coupling_eV_per_u½Å": 0.011, "coupling_taken_at": "P_Si(0)", "Sommerfeld_factor_at_300_K": 21.0, "coefficient_at_300_K_cm³_per_s": 1.2e-13, "cross_section_cm²": {"150 K": 1.4e-20, "450 K": 5.6e-20}, "its_activation_energy_near_300_K_eV": 0.04}}, "agreement_between_methods": {"the_level_lies": {"in the gap's upper half": "HSE06, DD-r²SCAN, HISS and r²SCAN"}, "the_lower_barrier_on_the_curves_is": {"the electron's": "HSE06, DD-r²SCAN, HISS and r²SCAN"}, "the_electron's_capture_is": {"inverted": "HSE06, DD-r²SCAN and HISS", "not inverted": "r²SCAN"}, "the_hole's_capture_is": {"inverted": "HSE06, DD-r²SCAN, HISS and r²SCAN"}, "range_of_λ_among_the_hybrids_as_percent_of_its_mean": 9}, "atoms_in_HSE06": {"orbital_that_takes_the_carrier": "By Löwdin's projections at x = 0.44 and one k-point, which can make like atoms differ, it has 44% on P1 (mostly p), 9% on O4 (mostly p), 9% on O3 (mostly p) and 7% on Si1 (mostly p), and 1% on the half of the atoms that is furthest from the defect.", "bonds_and_near_distances_that_change_most_Å_from_0_to_-1": ["O2–P1 1.598 → 2.848", "Si1–P1 3.457 → 2.308", "O2–Hf2 2.301 → 2.001", "O2–Hf3 2.220 → 1.927", "Hf1–O4 2.173 → 2.347", "Hf4–O5 2.268 → 2.103"], "columns": "atom | place at x = 0, in Å from the defect's middle | move to x = 1, in Å | moments at x = 0 and 1, in μB | Bader charges likewise", "nearest_atoms": ["P1 | 0.00 0.00 0.00 | -0.15 -0.84 -0.47 | 0.44 0.00 | 3.06 2.37", "O1 | -1.25 0.09 -1.00 | -0.08 -0.06 -0.08 | 0.03 0.00 | -1.51 -1.51", "O2 | -0.09 1.25 1.00 | -0.06 0.18 0.25 | 0.03 0.00 | -1.51 -1.27", "Hf1 | -0.12 0.18 -3.00 | -0.02 0.00 -0.10 | 0.02 0.00 | 2.84 2.82", "Hf2 | -0.18 0.12 3.00 | 0.03 0.15 -0.12 | 0.02 0.00 | 2.84 2.84", "O5 | -0.12 -1.91 -2.57 | -0.03 -0.01 -0.20 | 0.00 0.00 | -1.54 -1.50", "O6 | 1.05 -3.11 -0.39 | 0.05 -0.17 0.01 | 0.01 0.00 | -1.54 -1.52", "Si1 | -0.15 -3.12 -1.49 | 0.00 0.18 0.06 | 0.01 0.00 | 3.30 3.25", "O7 | -1.37 -3.15 -0.42 | -0.02 -0.14 0.04 | 0.00 0.00 | -1.54 -1.52", "Hf3 | -0.14 3.42 1.46 | -0.01 -0.08 0.07 | 0.01 0.00 | 2.85 2.80", "Hf4 | -0.15 -3.13 -4.47 | 0.00 -0.01 -0.01 | 0.00 0.00 | 2.85 2.84"]}, "curves_in_HSE06": {"columns": "x | Q in u½Å | the cell's energy in eV above its own minimum, of P_Si(0) | of P_Si(-1). Brackets mark a point that the curve leaves out, as one charge's electrons are changing their state there or before it, and a dash one that wasn't obtained.", "points": ["-0.24 | -1.82 | 2.664 | 4.809", "-0.19 | -1.45 | 1.449 | 3.585", "-0.14 | -1.03 | 0.626 | 2.743", "-0.10 | -0.74 | 0.288 | 2.386", "0.00 | 0.00 | 0.000 | 2.026", "0.11 | 0.84 | 0.216 | 2.112", "0.22 | 1.69 | 0.635 | 2.335", "0.33 | 2.53 | 1.039 | 2.437", "0.44 | 3.38 | 1.345 | 2.279", "0.56 | 4.22 | 1.558 | 1.853", "0.67 | 5.07 | 1.721 | 1.264", "0.78 | 5.91 | 1.903 | 0.659", "0.89 | 6.76 | 2.199 | 0.189", "1.00 | 7.60 | 2.713 | 0.000", "1.10 | 8.35 | 3.445 | 0.185", "1.18 | 8.93 | 4.250 | 0.624", "1.26 | 9.54 | 5.376 | 1.426", "1.33 | 10.15 | 6.848 | 2.632"]}, "host_crystal": {"primitive_cell_Å": ["3.2906 3.2906 2.9854", "-3.2906 -3.2906 2.9854", "3.2906 -3.2906 -2.9854"], "supercell_matrix": [[3, 1, 1], [-1, 0, 2], [-2, -3, -2]], "nearest_image_Å": 13.7, "means_over_directions_in_r²SCAN": {"optical_permittivity": 3.72, "static_permittivity": 11.6, "mean_longitudinal_optical_phonon_meV": 95}, "masses_of_one_band_and_valley_in_HSE06": {"electron": {"density_of_states": 6.1, "harmonic_mean": 2.6}, "hole": {"density_of_states": 3.6, "harmonic_mean": 2.3}}}, "notes_on_the_results": {"notes_with_values_in_HSE06_unless_they_name_another_method": ["P_Si(0) is never the lowest charge (a negative U), by at least 0.95 eV: +1 and -1 are equal at 5.73 eV from the valence band's edge.", "In P_Si(-1), P has left its site.", "In HSE06, DD-r²SCAN, HISS and r²SCAN a curve has a hump between the minima, so the straight line is a poor path, and its barriers, phonon energies and cross-sections may be far off."]}, "run_times": ["HSE06 relaxation and search for lower electronic states in our DFT code, 3 runs (180 atoms): 30 to 50 s each on one H100.", "HSE06 in our DFT code: both charges' relaxations, the points of both curves, and the searches for lower electronic states (180 atoms): 305 s on one H100.", "HSE06 relaxation of the perfect supercell, and band edges in the primitive cell, in our DFT code (180 atoms): 23 s on one H200.", "HSE06 electron–phonon couplings with the band edges in our DFT code (180 atoms): 269 s on one H100.", "DD-r²SCAN in our DFT code: both charges' relaxations, the points of both curves, and the searches for lower electronic states (180 atoms): 451 s on one H100.", "DD-r²SCAN relaxation of the perfect supercell, and band edges in the primitive cell, in our DFT code (180 atoms): 21 s on one H200.", "HISS in our DFT code: both charges' relaxations, the points of both curves, and the searches for lower electronic states (180 atoms): 454 s on one H100.", "HISS relaxation of the perfect supercell, and band edges in the primitive cell, in our DFT code (180 atoms): 57 s on one H200.", "r²SCAN in our DFT code: both charges' relaxations, the points of both curves, and the searches for lower electronic states (180 atoms): 1,537 s on 32 vCPUs (AMD EPYC).", "r²SCAN relaxation of the perfect supercell, and band edges in the primitive cell, in our DFT code (180 atoms): 29 s on 32 vCPUs (AMD EPYC)."]}